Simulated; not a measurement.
{"fragment": "CH3", "formula": "CH3", "covered_by": "CH3*, 8 in the cell, or 7.9 a nm²", "face": "RhAl(110)", "about": "Part of a network of reactions for the thermal atomic layer deposition of RhAl on itself. The slab was cut from the crystal at rev-vdW-DF2's lattice (a = 2.990 Å), and is 6.4 Å thick, with its lowest 50% of atoms held and Al and Rh outermost. In rev-vdW-DF2 it had the lowest surface energy of 8 endings of 5 low-index faces that aren't polar, each in its smallest cell, at chemical potentials midway between those of the film's equilibria with its two neighbouring solids. In rev-vdW-DF2's tests of this slab with Cl, CO and an adatom, a finer k-mesh than the energies' moved an energy of adsorption by up to 0.04 eV (2.3%), a wider cell (where the site was the same) by 0.009 eV (0.5%), and more held layers by 0.06 eV (3.7%), where the percentages are of those energies' mean size.", "method": "Plane-wave PAW DFT in our DFT code. rev-vdW-DF2 made the structures and vibrations, from starts that learned potentials proposed, and r²SCAN+rVV10, optB88-vdW and RPBE are single points on those structures. optB88-vdW is close kin to rev-vdW-DF2, so their agreement shows little. RPBE has no dispersion, so it binds large fragments too weakly, to the slab and to each other. A star marks what is adsorbed. Energies are electronic, with no zero-point energy unless they say so. PET-MAD ran with D3 dispersion. The slab is Al32Rh32, with its lowest 32 atoms held, in a cell of 1.01 nm² by 22.5 Å, with a dipole correction. Its k-mesh is 2×2 shifted for structures and 3×3 for energies, which are extrapolated from a Gaussian smearing of 0.2 eV. Each energy had a search for lower electronic states. rev-vdW-DF2's also tested for a magnet, and the other methods have spin only where it found one. In a bond or a structure the slab's atoms are marked (s) and the layer's (l), and z is from the slab's highest atom under the layer alone. Atoms count as bonded within 1.22 times the sum of their covalent radii plus 0.1 Å, and hollows of different stacking aren't told apart. Wavenumbers are with the slab held still, so by the reduced mass the stretch of a bond to one of its atoms is too low, by up to about half where that atom is much the lighter. The layer is held still too, so the stretch of a heavy atom's bond to one of its light atoms can be several times too low. The layer's copies are spectators, and whatever the equation names is added to them. Every structure has that same count, which stay whole on the slab but are arranged anew, and its energy is taken against the layer alone, as its own search arranged it, which needn't be the lowest way. What is added can squeeze the spectators into the rest of a small cell, which can cost more than on a wide face at this coverage. Only a metal atom that is added, bare or in a complex, may bond to spectators, and not if one of its ligands is their like. Any other bond to one counts as another species, and so as another step. Whether such a layer would form, or last at a process's temperature, isn't tested here.", "the_layer_alone_in_rev-vdW-DF2": {"copies_by_their_bonds": {"C to 1 Rh": 8}}, "known_errors": ["Against 9 binding energies of H, O and small molecules on Ru, Rh and Ir, derived from measurements, the mean absolute error was 0.33 eV (29% of the mean size) in rev-vdW-DF2, 0.49 (43%) in r²SCAN+rVV10, 0.33 (29%) in optB88-vdW and 0.29 (25%) in RPBE. In rev-vdW-DF2, all of them were too strong. RPBE's error is mostly that of NH₃ and two alkanes, which it binds too weakly or not at all. In rev-vdW-DF2, 7 differences between them of over 0.2 eV (0.61 on average) were 25% off, and 100% had the right sign. So rev-vdW-DF2 missed our pass mark (0.2 eV and 25%, with differences under 50% off and 85% right in sign). Trends between faces are barely tested. No measured case had a halogen, a precursor or a large ligand, or was on Mo or a compound.", "That check is of clean faces. Among spectators only two values were checked, water's binding among O on Ru and CO's barrier to burning among O on Rh (with 0.44 of a layer, against the measured 0.5), and the mean absolute error was 0.18 eV (20% of the mean size) in rev-vdW-DF2, 0.33 (37%) in r²SCAN+rVV10, 0.18 (21%) in optB88-vdW and 0.27 (30%) in RPBE. These are too few for a pass.", "A lower arrangement may exist. A fragment that is no step's reactant has seldom had such a start.", "Of 161 random states and tops on covered faces, a search twice as long from another seed found one lower by over 0.1 eV for 29 (18%), by 1.12 eV at most, and only a higher one for 25. It found one for 1 of the 2 that had none.", "In 14 random cases with no spin in the narrower cells, VASP's r²SCAN+rVV10 gave the saddles' heights over their two ends within 0.008 eV of this program's on average (1.0% of their mean size), and 0.04 eV at worst."], "search": "The learned potential PET-MAD relaxed 56 starts, and then 32 changes to the lowest. Some were set aside, as a spectator broke up (8 starts); a spectator rose out of contact with the slab (3 starts). Another learned potential relaxed the lowest again. DFT relaxed 6 of the proposed structures.", "reaction": "CH3(g) → CH3*", "its_energy_eV": {"covered": {"rev-vdW-DF2": -0.94, "r²SCAN+rVV10": -1.11, "optB88-vdW": -0.81, "RPBE": 0.1, "range": "1.21 eV, 164% of their mean size (0.30 eV without RPBE)", "signs": "differ, but only by RPBE's"}, "clean": {"rev-vdW-DF2": -1.93, "r²SCAN+rVV10": -1.9, "optB88-vdW": -1.83, "RPBE": -1.36}}, "rise_from_the_clean_face_eV": {"rev-vdW-DF2": 0.99, "r²SCAN+rVV10": 0.8, "optB88-vdW": 1.02, "RPBE": 1.46, "range": "0.66 eV, 62% of their mean size (0.22 eV without RPBE)", "signs": "agree"}, "in_rev-vdW-DF2": {"bonded": "C to 1 Al and 1 Rh", "bonded_on_the_clean_face": "C to 1 Al and 2 Rh", "bonds_to_the_slab_Å": {"C1–Rh(s)": [2.21], "C1–Al(s)": [2.46]}, "own_bonds_Å": {"C1–H2": 1.09, "C1–H3": 1.1, "C1–H4": 1.11}, "bader_charge_e": -0.35, "bader_charges_e": {"C1": -0.33, "H2": 0.02, "H3": -0.01, "H4": -0.04}, "work_function_eV": {"the_layer_alone": 4.65, "with_it": 4.3}, "wavenumbers_cm-1": "204 219 332 389 645 701 1189 1378 1413 2887 2971 3049", "to_the_nearest_spectators_Å": ["H4–H(l) 1.88", "H3–H(l) 2.07", "H3–H(l) 2.31"], "structure_Å": "C1 0.00 0.00 1.92; H2 -0.55 0.78 2.45; H3 -0.27 -0.98 2.33; H4 1.06 0.16 2.21; Al(s) 1.57 0.13 0.03; Rh(s) -0.92 0.19 -0.08; H(l) 2.90 0.08 2.55; H(l) 1.50 -2.04 2.52; H(l) -0.12 -3.29 2.26"}, "run_times": ["a search for a fragment's layers with the learned potential PET-MAD (120 atoms): 3,419 s on 16 vCPUs (AMD EPYC).", "anneals by molecular dynamics, and relaxations with a learned potential, and not DFT, 2 runs (96 to 100 atoms): 86 to 130 s each on one shared H100.", "relaxations with a learned potential, and not DFT, 3 runs (96 to 100 atoms): 2 s each on one shared H100.", "rev-vdW-DF2 relaxation of a slab in our DFT code, 14 runs (96 to 100 atoms): 33 to 152 s each on 16 vCPUs (AMD EPYC, Intel Xeon).", "rev-vdW-DF2 single point on a slab in our DFT code, with a search for lower electronic states, 4 runs (96 to 100 atoms): 25 to 261 s each on 16 vCPUs (AMD EPYC).", "a search for a fragment's poses with the learned potential PET-MAD (68 atoms): 46 s on 16 vCPUs (AMD EPYC).", "a search for a fragment's poses among spectators with the learned potential PET-MAD (100 atoms): 342 s on 16 vCPUs (AMD EPYC).", "r²SCAN+rVV10 single point on a slab in our DFT code, with a search for lower electronic states, 2 runs (96 to 100 atoms): 139 s each on 16 vCPUs (AMD EPYC).", "optB88-vdW single point on a slab in our DFT code, with a search for lower electronic states, 2 runs (96 to 100 atoms): 42 to 58 s each on 16 vCPUs (AMD EPYC).", "RPBE single point on a slab in our DFT code, with a search for lower electronic states, 2 runs (96 to 100 atoms): 35 to 43 s each on 16 vCPUs (AMD EPYC).", "rev-vdW-DF2 force constants of an adsorbate by finite differences in our DFT code (100 atoms): 350 s on 16 vCPUs (AMD EPYC)."]}